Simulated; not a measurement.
{"formula": "Sr3Co2O7", "space_group": "I4/mmm", "property": "band gap", "method": {"name": "HSE06, without phonons or spin–orbit coupling", "program": "dft", "known_error": "In our tests HSE06 and r²SCAN disagreed on which magnets are half-metals, as on Co₂MnSi and Co₂FeSi, and we have no test of one spin's gap against measurement."}, "notes": ["HSE06 exaggerates a metal's splitting of the spins, and can make a half-metal of one that really has no such gap, or no moments.", "The calculation keeps the crystal's symmetry, so it could miss a gap that needs orbitals or charges to order, or atoms to pair.", "The remaining notes are on the crystal's structure and ground state.", "r²SCAN+U can choose the wrong magnetic order, or give one to a crystal that really has none."], "caution": "The crystal's structure or ground state is in some doubt; see the notes after the results.", "structure": {"cell": {"a": 3.883, "c": 19.667}, "sites": [["Sr", "2a", 0, 0, 0], ["Sr", "4e", 0, 0, 0.18], ["Co", "4e", 0, 0, 0.4031], ["O", "2b", 0, 0, 0.5], ["O", "4e", 0, 0, 0.3081], ["O", "8g", 0, 0.5, 0.0947]], "relaxed_in": "r²SCAN+U (U = 2.3 eV on Co)", "starting_structure": "a calculated one from the Alexandria database"}, "values": {"band_gap_eV": 0.0, "gap_of_one_spin_eV": 1.71, "sizes_of_the_largest_moments_within_atomic_spheres_μB": {"Co": 2.6, "O": 0.2}}, "ground_state": {"method": "r²SCAN+U", "program": "dft", "energy_above_hull_meV_per_atom": 45, "band_gap_eV": 0.0, "magnetic_order": "ferromagnetic", "kind_of_order_is_decided_in_this_method": false}, "notes_on_the_results": {"notes": ["It is a half-metal in HSE06: the minority spin has a gap of 1.71 eV, with the Fermi level about 0.6 eV above the gap's lower edge.", "In r²SCAN+U it is a half-metal too.", "The remaining notes are on the crystal's structure and ground state.", "Another structure of this formula, one built by analogy in space group Ccce, lies 14 meV per atom below the crystal.", "The magnetic order is undecided, since the lowest states are too close to rank with confidence.", "The Co ions lie on a symmetry axis and, by a rough count from the net moment, may have their d level partly filled, and no run started from a Jahn–Teller distortion that alternates from ion to ion. So r²SCAN+U could have missed a gap that needs such a distortion, or an order of the orbitals or charges.", "The crystal comes out as a metal with its U, which suits insulators: a U favours moments, and an order of charges or orbitals that would open a gap can be missed."]}, "run_times": {"this_property": ["HSE06 single point with band energies, 2 runs (12 atoms, 147 k-points, bands at 7 k-points, spin-polarised): 47 to 49 s each on 16 vCPUs (AMD EPYC).", "PBEsol+U single point, 6 runs (12 atoms, 25 k-points, spin-polarised): 6 to 8 s each on 4 vCPUs (AMD EPYC), summing to 44 s.", "PBEsol+U search for the lowest filling of the orbitals (12 atoms, 25 k-points, spin-polarised, light settings): 82 s on 4 vCPUs (AMD EPYC).", "Together these used 34 vCPU-minutes."]}}